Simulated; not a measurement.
{"formula": "Al2VO(BO3)2", "space_group": "R32", "property": "band gap and magnetic moments under pressure", "method": {"name": "r²SCAN+U (U = 1 eV on V), from cells of slightly less and more volume with the shape and atoms relaxed, at 0 K", "program": "dft", "known_error": "In our tests of r²SCAN on nine mostly stiff crystals without moments, the gap's dE/d ln V was on average 1.0 eV from the measured one and its dE/dP 7 meV per GPa, though a soft crystal's error per GPa can be many times that, and those tests say nothing of a magnet's slopes."}, "notes": ["The remaining notes are on the crystal's structure and ground state.", "In our tests on oxides, the gap in r²SCAN with a U missed measured ones by 0.5 eV on average, and was about as often too wide as too narrow.", "r²SCAN+U can choose the wrong magnetic order, or give one to a crystal that really has none."], "structure": {"cell": {"a": 4.676, "c": 22.91}, "sites": [["Al", "6c", 0, 0, 0.4269], ["V", "3a", 0, 0, 0], ["B", "6c", 0, 0, 0.2704], ["O", "3b", 0, 0, 0.5], ["O", "18f", 0.0063, 0.7102, 0.2713]], "relaxed_in": "r²SCAN+U (U = 1 eV on V)", "starting_structure": "a calculated one from the Open Quantum Materials Database"}, "values": {"gap_slope_with_pressure_meV_per_GPa": -24.7, "gap_slope_with_log_volume_eV": 2.94, "least_direct_gap_slope_with_log_volume_eV": 2.93, "log_moment_slope_with_log_volume": 0.06, "hydrostatic_bulk_modulus_GPa": 119}, "ground_state": {"method": "r²SCAN+U", "program": "dft", "energy_above_hull_meV_per_atom": 89, "band_gap_eV": 2.7, "magnetic_order": "antiferromagnetic"}, "notes_on_the_results": {"notes": ["With 2% less and more volume (steps of 0.02 in ln V), and the shape and atoms relaxed, in the same magnetic order, the pressure changes by +2.48 and −2.27 GPa, which is a bulk modulus of 119 GPa. Each 1% of volume changes a by 0.31% and c by 0.39%.", "The r²SCAN+U gap changes by −55 meV when squeezed and by +62 meV when stretched, so dE/d ln V is 2.94 eV and dE/dP is −24.7 meV per GPa.", "The gap stays direct, so the least direct gap has nearly the same slope.", "The integral of the spin density's size, which is 0.25 μB per atom, changes by −0.12% when squeezed and by +0.11% when stretched, so d ln m/d ln V is 0.06."]}, "run_times": {"this_property": ["r²SCAN+U relaxation in a fixed cell, 7 runs (24 atoms, 128 k-points, spin-polarised): from 32 s (3 steps) to 70 s (5 steps) on 16 vCPUs, summing to 5.6 min.", "r²SCAN+U single point with band energies, 3 runs (24 atoms, 128 k-points, spin-polarised): from 22 s (bands at 50 k-points) to 27 s (bands at 49 k-points) on 16 vCPUs (AMD EPYC), summing to 73 s.", "Together these used 1.8 vCPU-hours."]}}